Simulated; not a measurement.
{"formula": "NaPu3Br8", "space_group": "R-3m", "property": "one free layer's structure and bands, and the energy to peel it off the crystal", "method": {"name": "r²SCAN+rVV10", "program": "dft", "known_error": "Layers with moments or a Hubbard U are all but untested against measurement, and in our tests of r²SCAN+rVV10 on others its exfoliation energies lay within the wide scatter of measurements for three crystals and 35% under the one measurement for a fourth, and of gapless layers only graphene has been compared, whose work function it put 0.3 eV too low."}, "notes": ["The layer's values leave out spin–orbit coupling.", "The free layer keeps the order of spins that it has within the crystal, and no other was tried.", "Without a Hubbard U, r²SCAN can turn an insulating oxide or halide with moments into a metal, so the real layer may have a gap.", "With f moments and little or no gap, the free layer can settle with other f orbitals filled than the crystal has, which isn't checked directly, and which probably made an exfoliation energy about 75% too large in one test.", "The shortest contact between the crystal's layers is Br–Br.", "The layer was relaxed with about 14 Å of vacuum between its images, keeping its symmetry, and wasn't tested for distortions or unstable vibrations. Its cell is converged to about 0.3% by its stress, with any steps made between relaxations in fixed cells.", "The space group and the ground state are the bulk crystal's, as are the sizes of the errors in the later notes, though their warnings about the method hold for the layer too.", "The remaining notes are on the crystal's structure and ground state.", "A partly filled 5f shell has several states in r²SCAN, and a calculation can end in one that is up to 0.1 eV per atom above the lowest, with another gap and another ranking of the magnetic orders. In our tests, r²SCAN's volumes for metals with moments on plutonium ran from 6% too small to 10% too large. In our tests, r²SCAN put plutonium's dihalides, Pu₂Cl₅ and Pu₂Br₅ 50 to 150 meV per atom below mixtures of the metal and the trihalide. That is doubtful, since a study of the phase diagram of Pu and PuCl₃ found no lower chloride (Los Alamos report LADC-5728).", "The ground state's moments on plutonium are the spins alone, without the orbital moments that spin–orbit coupling brings. The real moments on plutonium, and their order, may be quite different, and in many such metals they vanish.", "Without a U, r²SCAN+rVV10 can turn an insulating oxide or halide with moments into a metal.", "r²SCAN+rVV10 can give a metal moments that are too large, or that the real one lacks, and can choose the wrong order."], "caution": "The crystal's structure or ground state is in some doubt; see the notes after the results.", "structure": {"free_layer": {"layer_group_in_its_standard_setting": "p-3m1", "cell": {"a": 8.632, "b": 8.632, "gamma": 120.0}, "columns": ["element", "x", "y", "height_Å", "moment_within_its_sphere_μB"], "atoms": [["Na", 0.0, 0.0, 0.0, 0.0], ["Pu", 0.0, 0.5, 0.0, 5.29], ["Pu", 0.5, 0.0, 0.0, 5.29], ["Pu", 0.5, 0.5, 0.0, 5.29], ["Br", 0.6667, 0.3333, -1.655, -0.03], ["Br", 0.1664, 0.3328, -1.579, -0.03], ["Br", 0.1664, 0.8336, -1.579, -0.03], ["Br", 0.6672, 0.8336, -1.579, -0.03], ["Br", 0.3328, 0.1664, 1.579, -0.03], ["Br", 0.8336, 0.1664, 1.579, -0.03], ["Br", 0.8336, 0.6672, 1.579, -0.03], ["Br", 0.3333, 0.6667, 1.655, -0.03]], "relaxed_in": "r²SCAN+rVV10"}, "bulk_crystal": {"cell": {"a": 8.727, "c": 18.275}, "sites": [["Na", "3a", 0, 0, 0], ["Pu", "9e", 0.5, 0, 0], ["Br", "6c", 0, 0, 0.2456], ["Br", "18h", 0.1672, 0.8328, 0.5824]], "relaxed_in": "r²SCAN+rVV10", "starting_structure": "a calculated one from the Alexandria database"}}, "values": {"exfoliation_energy_meV_per_Å2": 11.0, "exfoliation_energy_meV_per_atom": 61, "layer_band_gap_eV": 0.0, "layer_states_at_fermi_level_per_eV_per_atom": 0.54, "layer_gap_of_one_spin_eV": 5.67, "layer_work_function_eV": 3.93, "layer_magnetic_order": "ferromagnetic", "layer_net_moment_μB_per_formula_unit": 17.0, "layer_thickness_between_outermost_nuclei_Å": 3.31, "layer_strain_when_freed_percent": -1.1, "layer_spacing_in_the_crystal_Å": 6.09, "shortest_contact_between_layers_Å": 3.87}, "ground_state": {"method": "r²SCAN+rVV10", "program": "dft", "energy_above_hull_meV_per_atom": 30, "magnetic_order": "ferromagnetic", "kind_of_order_is_decided_in_this_method": false}, "notes_on_the_results": {"notes": ["The layer is a half-metal, whose Fermi level lies in the gap of one spin.", "The remaining notes are on the crystal's structure and ground state.", "The magnetic order is undecided, since the lowest states are too close to rank with confidence.", "The ground state's Fermi level lies about 0.1 eV below a gap of about 0.3 eV, with 1 hole between them for every 12 atoms. DFT can miss strong correlation in the 5f bands of plutonium, so the real states at the Fermi level may be quite different.", "Spin–orbit coupling takes the ground state's density of states at the Fermi level from 0.60 to 0.82 per eV per atom. So large a change may come from a sharp peak, and is then unreliable."]}, "run_times": {"this_property": ["r²SCAN+rVV10 single point, 7 runs (12 atoms, spin-polarised): from 44 s (49 k-points, cell with vacuum) to 15 min (539 k-points) on 16 vCPUs, summing to 29 min.", "r²SCAN+rVV10 single point, 3 runs (12 atoms, 539 k-points, spin-polarised): 51 to 72 min each on 32 vCPUs (Intel Xeon), summing to 3.2 h.", "r²SCAN+rVV10 relaxation in a fixed cell, 3 runs (12 atoms, 49 k-points, spin-polarised, cell with vacuum, 4 steps): 98 s to 3.0 min each on 16 vCPUs, summing to 6.8 min.", "r²SCAN+rVV10 single point, with its SCF unconverged, 2 runs (12 atoms, 539 k-points, spin-polarised): 8.6 to 17 min each on 16 vCPUs.", "r²SCAN+rVV10 single point with band energies, 2 runs (12 atoms, 49 k-points, spin-polarised, cell with vacuum): 57 s (bands at 25 k-points) and 70 s (bands at 51 k-points) on 16 vCPUs (AMD EPYC).", "Together these used 120 vCPU-hours."]}}